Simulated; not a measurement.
{"formula": "C10H11N3O3", "space_group": "P-1", "property": "refractive index and optical absorption", "method": {"name": "r²SCAN+rVV10 by independent particles, moved to HSE06's gap, without excitons, local fields, phonons or spin–orbit coupling", "program": "dft", "known_error": "In our tests on three crystals of molecules or rare-gas atoms the refractive index was 6 to 9% too high, partly because their relaxed cells are denser than the measured ones."}, "notes": ["Local fields, which are strong in a molecule or a molecular ion, would lower the index most along its bonds, and can halve the birefringence, though they hardly changed a carbonate's.", "The onsets rest on HSE06's gap, which is too narrow in such crystals, and leave out excitons, which lower a real edge and so take back much of that error, or reverse it. In our two tests, that gap lay 0.3 and 0.4 eV above the measured edge of absorption.", "Coordinates of k are in the reciprocal axes of the conventional cell.", "The remaining notes are on the crystal's structure and ground state.", "In a crystal of molecules, the gap in r²SCAN+rVV10 was typically 35 to 45% narrower than by G₀W₀ in our tests."], "structure": {"cell": {"a": 5.003, "b": 7.976, "c": 12.633, "alpha": 90.52, "beta": 97.65, "gamma": 104.51}, "sites": [["C", "2i", 0.0103, 0.2836, 0.0637], ["C", "2i", 0.0576, 0.431, 0.2648], ["C", "2i", 0.1749, 0.7067, 0.7764], ["C", "2i", 0.1982, 0.6277, 0.6121], ["C", "2i", 0.2061, 0.7832, 0.8776], ["C", "2i", 0.2006, 0.1965, 0.5912], ["C", "2i", 0.242, 0.4199, 0.1017], ["C", "2i", 0.2673, 0.4957, 0.2022], ["C", "2i", 0.4193, 0.1182, 0.309], ["C", "2i", 0.5017, 0.0529, 0.6862], ["H", "2i", 0.0242, 0.1741, 0.5277], ["H", "2i", 0.1335, 0.2247, 0.6671], ["H", "2i", 0.2768, 0.628, 0.5363], ["H", "2i", 0.2673, 0.1164, 0.2383], ["H", "2i", 0.3808, 0.8886, 0.91], ["H", "2i", 0.4191, 0.0791, 0.7593], ["H", "2i", 0.3116, 0.8422, 0.3197], ["H", "2i", 0.3291, 0.1409, 0.3801], ["H", "2i", 0.4033, 0.4635, 0.0525], ["H", "2i", 0.3644, 0.3091, 0.574], ["H", "2i", 0.4479, 0.5995, 0.2316], ["O", "2i", 0.1907, 0.2644, 0.9064], ["O", "2i", 0.2012, 0.9155, 0.0748], ["O", "2i", 0.2974, 0.0441, 0.5963], ["N", "2i", 0.0007, 0.7937, 0.0416], ["N", "2i", 0.037, 0.4772, 0.3675], ["N", "2i", 0.336, 0.7391, 0.6949]], "relaxed_in": "r²SCAN+rVV10", "starting_structure": "a measured one from the Crystallography Open Database"}, "values": {"refractive_index_at_long_wavelengths": 1.81, "electronic_permittivity": 3.29, "refractive_index_at_589_nm": 1.9, "refractive_index_at_589_nm_by_polarisation": {"at 36° from b": 1.52, "at 47° from a": 1.93, "at 18° from c": 2.18}, "birefringence_at_long_wavelengths": 0.524, "birefringence_at_589_nm": 0.665, "abbe_number": 11, "onset_of_direct_absorption_at_1_per_μm_eV": 3.34, "onset_above_band_gap_eV": 0.1, "onset_of_direct_absorption_at_10_per_μm_eV": 3.43, "direct_absorption_at_589_nm_per_μm": 0, "efficiency_of_an_ideal_solar_cell_0.5_μm_thick_by_direct_absorption_percent": 2.0}, "ground_state": {"method": "r²SCAN+rVV10", "program": "dft", "energy_above_hull_meV_per_atom": 336, "magnetic_order": "none"}, "notes_on_the_results": {"notes": ["Every transition is moved up by 0.83 eV, which makes the least direct gap 3.34 eV, as in HSE06. The band gap in HSE06 is 3.24 eV, and without phonons nothing is absorbed between the two.", "The transition across r²SCAN+rVV10's least direct gap, at a point near k = (0.18, −0.28, 0.2), is weak: its Kane energy 2|p|²/m is 0.24 eV, as a mean over polarisations. The first transition at that point whose mean Kane energy is 1 eV or more lies 1.91 eV higher. But absorption is strong just above that gap, so the transition across the least direct gap doesn't describe the edge.", "Some polarisation reaches 1 per μm at 3.34 eV, and at 3.48 eV all of them do, a spread of 0.14 eV. The first polarisation lies at 23° from c and the last at 36° from b, 86° apart.", "Up to 10 eV, the mean ε₂, smoothed by 0.1 eV, has peaks of 4.2 at 3.8 eV, 4.7 at 5.5 eV, 2.1 at 6.5 eV and 1.6 at 8.8 eV.", "The remaining notes are on the crystal's structure and ground state.", "Its volume ends 8% smaller than in the measured structure from which it began. The calculation leaves out thermal and zero-point expansion."]}, "run_times": {"this_property": ["HSE06 single point with band energies (54 atoms, 30 k-points, bands at 9 k-points): 45 s on 32 vCPUs (Intel Xeon).", "r²SCAN+rVV10 single point with independent-particle optics (54 atoms, 40 k-points, 20-point k-mesh for the optics, 207 bands, k·p interpolation between the k-points): 26 s on 16 vCPUs (AMD EPYC).", "r²SCAN+rVV10 single point with independent-particle optics (54 atoms, 40 k-points, 1 k-point for the optics, 74 empty bands): 32 s on 16 vCPUs (Intel Xeon).", "Together these used 39 vCPU-minutes."]}}